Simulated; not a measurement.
{"formula": "Hf2MnPt9", "space_group": "P4/mmm", "property": "magnetic moments under pressure", "method": {"name": "r²SCAN, from cells of slightly less and more volume with the shape and atoms relaxed, at 0 K", "program": "dft", "known_error": "In our tests of r²SCAN on three strongly magnetic metals, the net moment's fall with pressure was within 12% of the measured one in two of them, but three times too small in YFe₂, and in 29 crystals whose d ln m/d ln V was 1 or more, another meta-GGA found no magnetic order in half, and typically differed by a factor of two in the rest."}, "notes": ["The values leave out spin–orbit coupling.", "The remaining notes are on the crystal's structure and ground state.", "r²SCAN can give a metal moments that are too large, or that the real one lacks, and can choose the wrong order."], "caution": "The crystal's structure or ground state is in some doubt; see the notes after the results.", "structure": {"cell": {"a": 3.984, "c": 11.896}, "sites": [["Hf", "2g", 0, 0, 0.3277], ["Mn", "1a", 0, 0, 0], ["Pt", "1c", 0.5, 0.5, 0], ["Pt", "2e", 0, 0.5, 0.5], ["Pt", "2h", 0.5, 0.5, 0.3323], ["Pt", "4i", 0, 0.5, 0.1643]], "relaxed_in": "r²SCAN", "starting_structure": "a calculated one from the Alexandria database"}, "values": {"log_moment_slope_with_log_volume": 0.34, "hydrostatic_bulk_modulus_GPa": 239}, "ground_state": {"method": "r²SCAN", "program": "dft", "energy_above_hull_meV_per_atom": 0, "magnetic_order": "antiferromagnetic", "kind_of_order_is_decided_in_this_method": false}, "notes_on_the_results": {"notes": ["With 2% less and more volume (steps of 0.02 in ln V), and the shape and atoms relaxed, in the same magnetic order, the pressure changes by +5.03 and −4.54 GPa, which is a bulk modulus of 239 GPa. Each 1% of volume changes a by 0.34% and c by 0.31%.", "The integral of the spin density's size, which is 0.45 μB per atom, changes by −0.68% when squeezed and by +0.67% when stretched, so d ln m/d ln V is 0.34.", "The remaining notes are on the crystal's structure and ground state.", "The magnetic order is undecided, since the lowest states are too close to rank with confidence."]}, "run_times": {"this_property": ["r²SCAN relaxation in a fixed cell, 5 runs (24 atoms, 324 k-points, spin-polarised): from 72 s (4 steps) to 2.1 min (3 steps) on 16 vCPUs, summing to 8.6 min."]}}